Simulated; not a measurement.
{"formula": "Ti2Ni2InSb", "space_group": "I-42d", "property": "Seebeck coefficient against doping and temperature", "of": {"carriers": "holes"}, "method": {"name": "Boltzmann equation at a constant relaxation time, on HSE06's bands with spin–orbit coupling, as our own script fitted them to its levels and r²SCAN's", "program": "The DFT code and BoltzTraP2 26.3.1", "known_error": "In our tests on 16 doped crystals with gaps under 1 eV in r²SCAN, it missed 66 measured coefficients by 20 μV/K in the median, and nine in ten by under 70."}, "notes": ["BoltzTraP2 interpolated the bands from 226 k-points that symmetry leaves distinct, and misses further points near the edges by about 2 meV.", "In an intermetallic compound of a transition metal, HSE06 can make the gap far too wide.", "The undoped values hang on the gap, and the coefficient above all on the assumption that electrons and holes have the same relaxation time. At 300 K they hold only for a perfect crystal, since a real one's defects can outnumber so few carriers. At 300 K the coefficient can be tens of μV/K off, since the sums count no state over 18 kT from the Fermi level.", "Each mass is that of one parabolic band with as many holes and the same conductivity or Seebeck coefficient. Those are of the holes alone, and count the undoped crystal's own among them.", "The values without an axis are for grains of all orientations side by side.", "While one sign of carrier conducts, the coefficient depends on how the relaxation time changes with energy, and not on its length. The second set of values has scattering in proportion to the density of states, which in doped crystals missed measurements by more, nearly always falling short, and sometimes had the wrong sign.", "Doping only moves the Fermi level in the static crystal's bands, which is crude at 10²¹ per cm³. Phonon drag and polarons are left out, and whether the crystal can be so doped or so heated isn't calculated.", "The remaining notes are on the crystal's structure and ground state.", "In an intermetallic compound, boride, carbide or silicide of a transition metal, the gap in r²SCAN can be too wide as well as too narrow."], "caution": "Some of these results are doubtful; see the notes after them.", "structure": {"cell": {"a": 5.901, "c": 11.818}, "sites": [["Ti", "8c", 0, 0, 0.2461], ["Ni", "8d", 0.2599, 0.25, 0.125], ["In", "4a", 0, 0, 0], ["Sb", "4b", 0, 0, 0.5]], "relaxed_in": "r²SCAN", "starting_structure": "a calculated one from the Open Quantum Materials Database"}, "values": {"net_doping_per_cm3": [1e+18, 1e+19, 1e+20, 1e+21], "seebeck_coefficient_microvolt_per_K": {"300 K": [680, 482, 284, 100], "600 K": [124, 530, 354, 163], "900 K": [-144, 14, 362, 198]}, "seebeck_coefficient_with_scattering_by_density_of_states_microvolt_per_K": {"300 K": [649, 451, 255, 70], "600 K": [-308, 430, 314, 121], "900 K": [-321, -258, 253, 156]}, "seebeck_coefficient_by_axis_microvolt_per_K": {"a": {"300 K": [682, 484, 286, 104], "600 K": [143, 535, 359, 168], "900 K": [-128, 34, 368, 202]}, "c": {"300 K": [677, 478, 280, 93], "600 K": [85, 517, 344, 150], "900 K": [-179, -29, 346, 187]}}, "conductivity_over_relaxation_time_1e18_per_ohm_m_s": {"300 K": [0.021, 0.21, 2.1, 20], "600 K": [0.049, 0.2, 1.9, 18], "900 K": [0.62, 0.58, 1.7, 15]}, "conductivity_over_relaxation_time_by_axis_1e18_per_ohm_m_s": {"a": {"300 K": [0.021, 0.21, 2.1, 21], "600 K": [0.05, 0.2, 2.0, 19], "900 K": [0.63, 0.6, 1.8, 17]}, "c": {"300 K": [0.02, 0.2, 2.0, 19], "600 K": [0.047, 0.18, 1.7, 16], "900 K": [0.6, 0.55, 1.5, 13]}}, "undoped_seebeck_coefficient_microvolt_per_K": {"300 K": -374, "600 K": -203, "900 K": -161}, "undoped_seebeck_coefficient_with_scattering_by_density_of_states_microvolt_per_K": {"300 K": -888, "600 K": -458, "900 K": -326}, "undoped_seebeck_coefficient_by_axis_microvolt_per_K": {"a": {"300 K": -387, "600 K": -186, "900 K": -145}, "c": {"300 K": -345, "600 K": -237, "900 K": -194}}, "undoped_conductivity_over_relaxation_time_1e18_per_ohm_m_s": {"300 K": 5.4e-05, "600 K": 0.052, "900 K": 0.63}, "undoped_conductivity_over_relaxation_time_by_axis_1e18_per_ohm_m_s": {"a": {"300 K": 5.6e-05, "600 K": 0.053, "900 K": 0.64}, "c": {"300 K": 5e-05, "600 K": 0.051, "900 K": 0.61}}, "undoped_carriers_of_each_sign_per_cm3": {"300 K": 840000000000000.0, "600 K": 8.6e+17, "900 K": 1.2e+19}, "fermi_level_below_the_valence_band_top_eV": {"300 K": [-0.14, -0.08, -0.02, 0.08], "600 K": [-0.31, -0.22, -0.09, 0.05], "900 K": [-0.36, -0.33, -0.19, 0.01]}, "conductivity_mass_in_electron_masses": {"300 K": [1.4, 1.4, 1.4, 1.4], "600 K": [1.5, 1.5, 1.5, 1.6], "900 K": [1.7, 1.7, 1.7, 1.8]}, "seebeck_mass_in_electron_masses": {"300 K": [4.3, 4.2, 4.2, 3.6], "600 K": [3.7, 3.7, 3.6, 3.4], "900 K": [3.3, 3.3, 3.3, 3.1]}, "highest_power_factor_over_relaxation_time_1e10_W_per_m_K2_s": {"300 K": 24, "600 K": 48, "900 K": 60}, "doping_at_that_power_factor_per_cm3": {"300 K": 4e+20, "600 K": 9e+20, "900 K": 1e+21}, "seebeck_coefficient_at_that_power_factor_microvolt_per_K": {"300 K": 159, "600 K": 169, "900 K": 198}, "gap_of_these_bands_eV": 0.6}, "ground_state": {"method": "r²SCAN", "program": "dft", "energy_above_hull_meV_per_atom": 0, "magnetic_order": "none"}, "notes_on_the_results": {"notes": ["The bands are r²SCAN's, corrected by a fit to HSE06's own levels at 35 k-points. Near the edges the fit misses a point that is left out of it by about 5 meV, on average.", "The bands have a gap of 0.60 eV, against a gap of 0.53 eV in r²SCAN with spin–orbit coupling. HSE06 was made self-consistent on a thin k-mesh, which can widen a narrow gap by about 0.05 eV.", "Within 0.3 eV of their top, the valence bands have maxima at Γ (one valley, shared by 2 bands) and at Γ (one valley, 0.02 eV lower).", "The undoped crystal's own electrons and holes change the coefficient by 10 μV/K or more up to 10¹⁹ per cm³ at 600 K and up to 10²⁰ at 900 K, and the second set's often at heavier doping and lower temperature too. Those values, of which some even have their sign reversed, hang on the gap, and on giving electrons and holes the same relaxation time.", "The highest power factor is sought among the dopings of 10¹⁷ to 10²¹ per cm³ that give the coefficient the carriers' own sign, and leave the Fermi level within 0.5 eV of the gap. At 900 K it is still rising at one of those limits.", "The remaining notes are on the crystal's structure and ground state.", "An estimate puts this formula's other structure higher. It rests on a stored DFT result in the DFT code's r²SCAN."]}, "run_times": {"this_property": ["r²SCAN+SOC single point with band energies, 7 runs (12 atoms, 5×5×5 k-mesh): from 17 s (bands at 5 k-points) to 39 s (bands at 59 k-points) on 16 vCPUs (AMD EPYC), summing to 3.5 min.", "Gaussian-process model of a hybrid's correction to the bands, 3 runs: 2 s each on 4 vCPUs (AMD EPYC), summing to 6 s.", "HSE06+SOC single point with band energies, 2 runs (12 atoms, 16 k-points, light settings): 2.8 min (bands at 12 k-points) and 3.2 min (bands at 18 k-points) on 16 vCPUs (AMD EPYC).", "BoltzTraP2, band interpolation and Boltzmann transport (12 atoms, 26 bands, 226 irreducible k-points): 9 s on 4 vCPUs (AMD EPYC).", "BoltzTraP2, band interpolation and search for valleys (12 atoms, 26 bands, 226 irreducible k-points): 4 s on 4 vCPUs (AMD EPYC).", "Together these used 2.6 vCPU-hours."]}}